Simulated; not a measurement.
{"formula": "K3CdB5O10", "space_group": "P2_1/c", "property": "the gap in a hybrid whose share of exact exchange follows the crystal's screening", "method": {"name": "a dielectric-dependent hybrid, starting from the crystal as relaxed in r²SCAN", "program": "dft", "run_in": "DD-r²SCANH with r²SCAN's spin–orbit coupling", "in_general": "DD-r²SCANH is r²SCAN with a share 1/ε∞ of exact exchange at every range. Elements beyond Ni bring spin–orbit coupling, except beside some lanthanides. Zero-point motion, narrowing wide gaps by up to 1 eV, is omitted. Allowing for both, over 39 solids (Riemelmoser et al., 2026, Nat. Commun. 17, 8323) its mean error was 0.1 eV for gaps under 4.5 eV and 0.4 above. HSE06 rivals it only below 2 eV. The DFT code gives the permittivity and the levels, and our own scripts find the band edges among them.", "caveats": ["This hybrid has no fitted number, but its authors chose r²SCAN as its base by agreement with measured band gaps, and this crystal may have been among those compared."]}, "notes": ["The DFT code calculated the crystal as relaxed in r²SCAN, with no atom moved, in the dielectric-dependent hybrid DD-r²SCANH, which here is r²SCAN with 40.8% exact exchange at every range."], "caution": "Some of these results are doubtful; see the notes after them.", "structure": {"cell": {"a": 7.563, "b": 18.825, "c": 8.364, "beta": 120.75}, "sites": [["K", "4e", 0.1064, 0.0778, 0.132], ["K", "4e", 0.1334, 0.0636, 0.6959], ["K", "4e", 0.3076, 0.7471, 0.0735], ["Cd", "4e", 0.4113, 0.5891, 0.3638], ["B", "4e", 0.0251, 0.1858, 0.3461], ["B", "4e", 0.2748, 0.2178, -0.0123], ["B", "4e", 0.3558, 0.5718, 0.9839], ["B", "4e", 0.3765, 0.565, 0.7007], ["B", "4e", 0.4003, 0.1544, 0.5513], ["O", "4e", 0.07, 0.2415, 0.8836], ["O", "4e", 0.1619, 0.6667, 0.2866], ["O", "4e", 0.1802, 0.1372, 0.4466], ["O", "4e", 0.2748, 0.5462, 0.0815], ["O", "4e", 0.2811, 0.5457, 0.8017], ["O", "4e", 0.3275, 0.5279, 0.5452], ["O", "4e", 0.3057, 0.1477, 0.0033], ["O", "4e", 0.4298, 0.2319, 0.5656], ["O", "4e", 0.5024, 0.6246, 0.0487], ["O", "4e", 0.5067, 0.6226, 0.7608]], "relaxed_in": "r²SCAN", "starting_structure": "a measured one from the Crystallography Open Database"}, "values": {"band_gap_by_DD-r²SCANH_in_eV": 8.15, "excess_of_the_least_direct_gap_over_the_band_gap_by_DD-r²SCANH_in_eV": null, "electronic_permittivity_by_r²SCAN": 2.45}, "notes_on_the_results": {"notes": ["That share is the inverse of the electronic permittivity, which by perturbation theory in r²SCAN is 2.45, the mean of the principal values 2.43, 2.46 and 2.47.", "Band gap in DD-r²SCANH, with r²SCAN's change from spin–orbit coupling: 8.15 eV. Without the coupling the band gap is 8.15 eV, indirect, from a point near k = (0.33, 0, −0.4) to Γ. The least direct gap is 8.20 eV, at Γ. Here k is in the reciprocal axes of the conventional cell.", "The hybrid's own run with the coupling didn't finish, so the change that the coupling makes is r²SCAN's. Where that change is large, the gap may be up to 0.2 eV too wide. Whether it is direct with the coupling isn't known."], "on_the_method": {"caveats": ["The hybrid's own run with the coupling didn't finish, so the change that the coupling makes is r²SCAN's. Where that change is large, the gap may be up to 0.2 eV too wide."]}}, "run_times": {"this_calculation": ["r²SCAN DFPT permittivity and Born charges with their ground state (76 atoms, 10 k-points, further k-points of its own for the field's response): 3.2 min on 16 vCPUs (Intel Xeon).", "r²SCAN-based global hybrid single point with band energies (76 atoms, 6 k-points, bands at 7 k-points): 11 min on 32 vCPUs (AMD EPYC).", "r²SCAN+SOC single point with band energies (76 atoms, 8 k-points, with a search for the band edges over many further k-points): 69 s on 16 vCPUs (AMD EPYC).", "The DFT code, check of an input that wasn't run, unfinished: 15 s on 32 vCPUs (AMD EPYC).", "Together these used 7.3 vCPU-hours."]}}